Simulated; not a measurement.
{"formula": "Cs2W3O9(TeO3)", "space_group": "P6_3", "property": "the elastic constants, and the bulk, shear and Young's moduli", "method": {"name": "small strains, starting from the crystal as relaxed in r²SCAN+D4", "program": "our DFT code", "run_in": "r²SCAN+D4", "as_run": ["Our DFT code strained the relaxed crystal, in r²SCAN+D4."], "by_quantity": ["bulk modulus: r²SCAN+D4, Hill's mean"], "in_general": "The cell is strained slightly along each independent direction, its atoms are relaxed, and the elastic constants are read from the stresses, in the ground state's own method and magnetic order. The moduli are Hill's means for a dense polycrystal at 0 K. They say how a perfect crystal gives at first, and nothing of when it yields or breaks. Our DFT code, VASP or ABINIT gives the forces and stresses, and our own scripts fit the constants to them. Outside our DFT code they also relax the atoms, and they correct VASP's stress for its cutoff."}, "notes": ["Our DFT code strained the relaxed crystal, in r²SCAN+D4."], "caution": "Some of these results are doubtful; see the notes after them.", "values": {"bulk_modulus_in_GPa": 60, "shear_modulus_in_GPa": 32, "Young's_modulus_in_GPa": 81}, "structure": {"cell": {"a": 7.329, "c": 12.423}, "sites": [["Cs", "2b", "1/3", "2/3", 0], ["Cs", "2b", "1/3", "2/3", 0.3588], ["W", "6c", 0.147, 0.3383, 0.6651], ["Te", "2a", 0, 0, 0.4276], ["O", "6c", 0.0898, 0.5483, 0.6281], ["O", "6c", 0.1219, 0.2483, 0.1742], ["O", "6c", 0.1266, 0.8656, 0.5003], ["O", "6c", 0.1941, 0.3873, 0.8026]], "relaxed_in": "r²SCAN+D4", "starting_structure": "a measured one from the Crystallography Open Database"}, "notes_on_the_results": {"notes": ["Elastic constants in GPa (atoms relaxed under strains of about 1%, x along a and y in the plane of a and b): C₁₁ = 163, C₁₂ = 65.2, C₁₃ = 31.7, C₃₃ = 53.9, C₄₄ = 21.6.", "A polycrystal, by Hill's mean: bulk modulus 59.9 GPa, shear modulus 31.9 GPa, Young's modulus 81.2 GPa, Poisson's ratio 0.27. The crystal is so anisotropic that the mean is only a rough guide, since Reuss's and Voigt's bounds put the bulk modulus between 49.2 and 70.7 GPa.", "A scan of these strained cells with the program dftd4 found no sharp step in D4."]}, "run_times": {"this_calculation": ["Our DFT code, r²SCAN+D4 relaxation in a fixed cell for the elastic constants, 5 runs (36 atoms, 48 k-points): from 29 s (7 steps) to 3.1 min (8 steps) on 16 vCPUs, summing to 6.4 min.", "dftd4, D4 dispersion coefficients under strain (36 atoms): 1 s on 4 vCPUs (Intel Xeon).", "Together these used 1.7 vCPU-hours."]}}